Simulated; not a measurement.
{"material": "amorphous Hf₀.₇Si₀.₃O₂ on monolayer MoSe₂", "family": "amorphous insulators on monolayer channels", "design": {"channel": "MoSe2", "host": "Hf", "guest": "Si", "share": 0.3, "nitrogen": 0}, "what": "one periodic stack of amorphous Hf₀.₇Si₀.₃O₂ and monolayer MoSe₂, with two interfaces", "formula": "Hf28Mo12H8O84Se24Si12", "method": "A stack is periodic, with one perfect trigonal prismatic sheet of 12 formula units between the two faces of a film of the insulator. The film was melted and quenched alone by the learned potential PET-MAD, with every mass set to 25 u, and four hydrogens on each face, which extra anions balance (two H₂O in an oxide). Restraints kept it within 21 Å, the anions apart, and each hydrogen on an anion near its face. That potential, with D3's dispersion, laid the sheet on the film and set the stack's height. Then r²SCAN+rVV10 relaxed its atoms for up to about eight steps at Γ, and r²SCAN at one other k-point lined up the sheet and the film's middle by the potentials at their atoms. The insulator's edges are medians over 6 cells of the glass alone, which PET-MAD quenched and r²SCAN relaxed. They are from PBE0 with 1/ε∞ of exact exchange, in one snapshot of PET-MAD's zero-point and 300 K vibrations. The sheet is cut from the 2H crystal, as r²SCAN+rVV10 relaxes that. Its edges are the free sheet's in HSE06, each moved as spin–orbit coupling moves r²SCAN's. The code is our DFT code, but for the crystal, the spin–orbit shifts and the glass's ε∞, which are VASP's.", "check_against_measurements": {"summary": "This method failed its check, against 20 barriers for holes by photoemission on MoS₂ and WS₂ of one or more layers. A change of insulator was 1.31 eV off (root mean square), where 0.5 was allowed and predicting no change gives 1.28. The values were 1.0 eV off, and the worst, one each of TiO₂ and ZnO, 2.5 eV. Three changes of channel on silica were 0.95 eV off, against 0.57. Six conduction edges by internal photoemission were from 0.4 eV too low to 1.4 eV too high. These figures are from before hydrogen was tethered to the anions in the melt. The channel's gap, which the barrier for electrons subtracts, is unchecked, as are the density, the permittivity and the bonds.", "properties": {}}, "caveats": ["The barriers rest on the dipoles of the film's faces, which the potential and the assumed amount of hydrogen set, and the standard errors leave that out. The potential feels no long-range field, and nothing keeps a film unpolarised. So a stack's barriers are for the film's middle, between faces whose own can differ by 2 eV. An insulator that is grown on a sheet may meet it quite differently, and its screening of the sheet's gap isn't included.", "A stack has a gap if r²SCAN gives it over 0.3 eV at its one k-point. The others are averaged in, and the mean is unsound if they are the majority.", "By our own rule, a cell is partly crystallised if its cations' strongest Bragg peak is over half a perfect crystal's. Glassy ones have 0.15 to 0.4 of it, and some lie between.", "The hybrid's gaps of these glasses can miss those of real films by about 2 eV either way. Silica's is 9.9 eV against a measured 8.9 (Afanas'ev and Stesmans, 2000).", "The quick quench leaves defects in some films, such as molecules of water, or silicon with under four anions."], "this_stack": {"electron_barrier_ev": 1.477, "hole_barrier_ev": 3.624, "r2scan_gap_at_one_k_point_ev": 1.997}, "mean_of_all_stacks": {"electron_barrier_ev": 1.999, "hole_barrier_ev": 3.102, "percent_with_a_gap": 100.0}, "partly_crystallised": false, "strongest_bragg_peak_of_the_cations": 0.2, "closest_pair_across_without_hydrogen": {"atoms": "Se–O", "angstrom": 2.94}, "hydrogens_on_no_anion": 0, "oxygens_with_two_or_more_hydrogens": 1, "silicons_with_under_four_anions": 0, "quench_ps": 14.1, "structure_from_learned_potential": {"lattice_angstrom": [[11.46, 0.0, 0.0], [-5.73, 9.924, 0.0], [0.0, 0.0, 24.616]], "sites_fractional": [["Mo", 0.1742, 0.6431, 0.0774], ["Se", 0.838, 0.3074, 0.0115], ["Se", 0.8413, 0.3086, 0.145], ["Mo", 0.341, 0.9764, 0.0771], ["Se", 0.0071, 0.644, 0.0109], ["Se", 0.0068, 0.643, 0.1441], ["Mo", 0.1751, 0.1423, 0.0752], ["Se", 0.8397, 0.8072, 0.009], ["Se", 0.8398, 0.8095, 0.1441], ["Mo", 0.3407, 0.4759, 0.0766], ["Se", 0.0075, 0.1426, 0.0081], ["Se", 0.0072, 0.1402, 0.1413], ["Mo", 0.5072, 0.809, 0.077], ["Se", 0.1733, 0.4767, 0.0095], ["Se", 0.1732, 0.4745, 0.144], ["Mo", 0.5079, 0.309, 0.0771], ["Se", 0.1746, 0.9748, 0.0089], ["Se", 0.1742, 0.9775, 0.1439], ["Mo", 0.6738, 0.642, 0.0771], ["Se", 0.3434, 0.3111, 0.0089], ["Se", 0.3395, 0.3081, 0.143], ["Mo", 0.8392, 0.974, 0.0755], ["Se", 0.5079, 0.6426, 0.0096], ["Se", 0.5063, 0.6416, 0.1441], ["Mo", 0.6727, 0.1414, 0.078], ["Se", 0.3408, 0.8096, 0.0101], ["Se", 0.3406, 0.8095, 0.1444], ["Mo", 0.8399, 0.475, 0.0777], ["Se", 0.5078, 0.1424, 0.01], ["Se", 0.5062, 0.1428, 0.1449], ["Mo", 0.0072, 0.8105, 0.0772], ["Se", 0.6751, 0.4754, 0.0108], ["Se", 0.6737, 0.4757, 0.1445], ["Mo", 0.0066, 0.3085, 0.0765], ["Se", 0.6722, 0.9759, 0.0095], ["Se", 0.6746, 0.9747, 0.1441], ["O", 0.2424, 0.2553, 0.8653], ["Hf", 0.3195, 0.5772, 0.4277], ["Hf", 0.4491, 0.6589, 0.6486], ["O", 0.192, 0.0809, 0.4122], ["O", 0.316, 0.86, 0.7556], ["Hf", 0.4913, 0.9232, 0.4314], ["O", 0.0734, 0.5191, 0.5973], ["O", 0.9476, 0.2662, 0.5973], ["O", 0.1059, 0.513, 0.2912], ["O", 0.692, 0.2675, 0.2972], ["Si", 0.5727, 0.1299, 0.3232], ["O", 0.4647, 0.4597, 0.8239], ["O", 0.9176, 0.21, 0.4639], ["O", 0.6052, 0.0976, 0.7639], ["O", 0.2867, 0.5629, 0.7951], ["O", 0.3147, 0.3924, 0.2636], ["O", 0.343, 0.5039, 0.5984], ["O", 0.7055, 0.6675, 0.7749], ["Si", 0.156, 0.6683, 0.6273], ["O", 0.7167, 0.3124, 0.6306], ["O", 0.1822, 0.2761, 0.6764], ["O", 0.9145, 0.4274, 0.8183], ["Si", 0.0306, 0.5993, 0.2989], ["O", 0.8248, 0.5361, 0.5904], ["Si", 0.1766, 0.0856, 0.4779], ["O", 0.8201, 0.9544, 0.7582], ["Hf", 0.5985, 0.9897, 0.5573], ["O", 0.3213, 0.2303, 0.488], ["O", 0.001, 0.6966, 0.4883], ["Hf", 0.1428, 0.383, 0.6225], ["O", 0.7424, 0.4658, 0.3663], ["Hf", 0.3435, 0.776, 0.8186], ["Hf", 0.4677, 0.4781, 0.3127], ["O", 0.5873, 0.7987, 0.5921], ["O", 0.0751, 0.6603, 0.7845], ["O", 0.8993, 0.7147, 0.8597], ["Hf", 0.9091, 0.8534, 0.8071], ["O", 0.806, 0.8762, 0.652], ["O", 0.2241, 0.0122, 0.6849], ["O", 0.798, 0.5092, 0.7232], ["O", 0.4639, 0.7558, 0.4015], ["Si", 0.7511, 0.8512, 0.5901], ["O", 0.0706, 0.6682, 0.6799], ["O", 0.9311, 0.9978, 0.8593], ["O", 0.6643, 0.5922, 0.6707], ["O", 0.5189, 0.259, 0.6946], ["Hf", 0.6204, 0.4225, 0.6299], ["O", 0.4401, 0.1427, 0.3339], ["O", 0.7213, 0.1994, 0.5387], ["Hf", 0.2201, 0.8296, 0.507], ["O", 0.8837, 0.349, 0.3983], ["O", 0.3081, 0.4782, 0.3606], ["Hf", 0.2079, 0.3945, 0.7497], ["O", 0.6625, 0.4932, 0.8898], ["Hf", 0.1431, 0.8473, 0.7321], ["O", 0.5352, 0.034, 0.6229], ["O", 0.5826, 0.7772, 0.7102], ["Hf", 0.0465, 0.189, 0.866], ["O", 0.9713, 0.2909, 0.9], ["O", 0.9159, 0.4728, 0.9134], ["O", 0.6921, 0.2862, 0.8915], ["O", 0.3626, 0.9903, 0.4354], ["O", 0.1074, 0.7395, 0.2644], ["Si", 0.7323, 0.9072, 0.7019], ["O", 0.4499, 0.2171, 0.8325], ["Hf", 0.3836, 0.39, 0.5407], ["O", 0.3019, 0.6926, 0.6482], ["O", 0.3965, 0.5235, 0.7109], ["Si", 0.7288, 0.4252, 0.3015], ["Si", 0.634, 0.4361, 0.4135], ["O", 0.6583, 0.0232, 0.473], ["O", 0.0284, 0.2438, 0.7893], ["O", 0.8765, 0.5189, 0.2754], ["Hf", 0.9613, 0.4937, 0.7366], ["Hf", 0.3881, 0.1669, 0.4073], ["Hf", 0.7344, 0.2277, 0.455], ["O", 0.1001, 0.9289, 0.7942], ["O", 0.2169, 0.6889, 0.4524], ["O", 0.5168, 0.7755, 0.82], ["Hf", 0.1487, 0.3685, 0.2988], ["O", 0.5914, 0.4782, 0.5537], ["Hf", 0.8628, 0.3824, 0.5745], ["Hf", 0.5596, 0.1271, 0.8384], ["O", 0.9208, 0.7735, 0.7258], ["Si", 0.7738, 0.6368, 0.7212], ["O", 0.2009, 0.7129, 0.884], ["Si", 0.3686, 0.2961, 0.8241], ["O", 0.047, 0.2505, 0.364], ["O", 0.8327, 0.289, 0.7211], ["O", 0.4393, 0.9481, 0.8627], ["O", 0.298, 0.2671, 0.763], ["O", 0.0287, 0.63, 0.3633], ["O", 0.1604, 0.2824, 0.5562], ["O", 0.4107, 0.3082, 0.6153], ["O", 0.1824, 0.7796, 0.583], ["Hf", 0.5065, 0.6264, 0.7801], ["O", 0.0294, 0.0578, 0.4923], ["O", 0.4257, 0.8797, 0.5151], ["Hf", 0.3199, 0.2055, 0.6854], ["O", 0.7001, 0.562, 0.453], ["Hf", 0.6251, 0.159, 0.6843], ["O", 0.8002, 0.7711, 0.5532], ["O", 0.857, 0.4309, 0.4938], ["O", 0.0139, 0.2304, 0.2508], ["Hf", 0.8198, 0.1425, 0.7673], ["O", 0.5285, 0.9977, 0.2854], ["O", 0.6178, 0.0995, 0.3837], ["Hf", 0.8044, 0.6162, 0.5217], ["Hf", 0.0008, 0.6198, 0.8612], ["Hf", 0.9655, 0.1569, 0.5334], ["O", 0.0992, 0.4435, 0.7012], ["O", 0.4861, 0.3878, 0.3865], ["O", 0.392, 0.5187, 0.485], ["O", 0.5942, 0.2897, 0.4435], ["O", 0.6096, 0.4455, 0.2783], ["O", 0.5629, 0.6726, 0.31], ["O", 0.7716, 0.1704, 0.842], ["Si", 0.8592, 0.3305, 0.8763], ["Hf", 0.0136, 0.5635, 0.4364], ["O", 0.731, 0.0451, 0.6898], ["O", 0.7936, 0.998, 0.5632], ["Si", 0.997, 0.3058, 0.4113], ["O", 0.1115, 0.4452, 0.4395], ["O", 0.1938, 0.9809, 0.5152], ["H", 0.5964, 0.9776, 0.2734], ["H", 0.5359, 0.7208, 0.3346], ["H", 0.2028, 0.7934, 0.2703], ["H", 0.9525, 0.1365, 0.2564], ["H", 0.6804, 0.3681, 0.8959], ["H", 0.5936, 0.4848, 0.864], ["H", 0.2394, 0.7485, 0.9195], ["H", 0.7429, 0.5796, 0.8817]]}, "structure_after_r2scan": {"lattice_angstrom": [[11.46, 0.0, 0.0], [-5.73, 9.924, 0.0], [0.0, 0.0, 24.616]], "sites_fractional": [["Mo", 0.1997, 0.625, 0.0791], ["Se", 0.8628, 0.2913, 0.0126], ["Se", 0.8665, 0.2911, 0.1468], ["Mo", 0.3654, 0.9579, 0.0788], ["Se", 0.0332, 0.6268, 0.0127], ["Se", 0.0331, 0.6255, 0.1464], ["Mo", 0.2008, 0.1255, 0.0767], ["Se", 0.8655, 0.7897, 0.0107], ["Se", 0.8659, 0.793, 0.1462], ["Mo", 0.3656, 0.4577, 0.0785], ["Se", 0.0329, 0.1264, 0.0087], ["Se", 0.0337, 0.1239, 0.1436], ["Mo", 0.5326, 0.7909, 0.0787], ["Se", 0.1991, 0.459, 0.0108], ["Se", 0.1979, 0.4566, 0.146], ["Mo", 0.5328, 0.2916, 0.0789], ["Se", 0.1995, 0.9568, 0.0104], ["Se", 0.1998, 0.9606, 0.146], ["Mo", 0.6992, 0.6246, 0.0791], ["Se", 0.3689, 0.2936, 0.0102], ["Se", 0.3649, 0.2905, 0.1457], ["Mo", 0.8658, 0.9578, 0.0771], ["Se", 0.5331, 0.6245, 0.0111], ["Se", 0.5316, 0.6236, 0.1465], ["Mo", 0.6984, 0.1241, 0.0794], ["Se", 0.3657, 0.7913, 0.0114], ["Se", 0.3662, 0.7915, 0.1465], ["Mo", 0.8661, 0.4582, 0.0797], ["Se", 0.5322, 0.1243, 0.0115], ["Se", 0.5317, 0.1247, 0.1466], ["Mo", 0.033, 0.7931, 0.0792], ["Se", 0.7011, 0.4582, 0.0127], ["Se", 0.6991, 0.4579, 0.1469], ["Mo", 0.0318, 0.2914, 0.0779], ["Se", 0.6978, 0.9582, 0.0108], ["Se", 0.7005, 0.9574, 0.146], ["O", 0.2363, 0.2604, 0.8636], ["Hf", 0.3134, 0.5822, 0.427], ["Hf", 0.442, 0.6629, 0.6481], ["O", 0.1868, 0.0874, 0.4114], ["O", 0.3063, 0.8612, 0.755], ["Hf", 0.4853, 0.9294, 0.431], ["O", 0.066, 0.5236, 0.5969], ["O", 0.9413, 0.2714, 0.5963], ["O", 0.1026, 0.5217, 0.2906], ["O", 0.6857, 0.2731, 0.2954], ["Si", 0.567, 0.1362, 0.3218], ["O", 0.4596, 0.4649, 0.8233], ["O", 0.9123, 0.2161, 0.4633], ["O", 0.5973, 0.1001, 0.7638], ["O", 0.2778, 0.565, 0.7944], ["O", 0.3084, 0.394, 0.2634], ["O", 0.3365, 0.5086, 0.5979], ["O", 0.6979, 0.6711, 0.7737], ["Si", 0.1486, 0.6727, 0.6268], ["O", 0.7104, 0.3158, 0.6302], ["O", 0.1763, 0.2815, 0.6758], ["O", 0.9065, 0.4312, 0.8179], ["Si", 0.0264, 0.6072, 0.2985], ["O", 0.818, 0.54, 0.5896], ["Si", 0.1712, 0.0917, 0.4771], ["O", 0.8131, 0.9575, 0.7575], ["Hf", 0.593, 0.9956, 0.5565], ["O", 0.3149, 0.236, 0.4879], ["O", 0.9939, 0.7016, 0.4879], ["Hf", 0.136, 0.3876, 0.6221], ["O", 0.7351, 0.4654, 0.3669], ["Hf", 0.3353, 0.7785, 0.8184], ["Hf", 0.4613, 0.4844, 0.3118], ["O", 0.5807, 0.803, 0.5913], ["O", 0.0647, 0.6632, 0.7839], ["O", 0.8894, 0.7164, 0.8589], ["Hf", 0.9013, 0.8562, 0.8071], ["O", 0.8008, 0.8825, 0.6509], ["O", 0.2169, 0.017, 0.6847], ["O", 0.7887, 0.5119, 0.721], ["O", 0.4561, 0.7614, 0.4014], ["Si", 0.7443, 0.8563, 0.5892], ["O", 0.0626, 0.672, 0.6792], ["O", 0.9227, 0.002, 0.858], ["O", 0.6567, 0.5978, 0.6693], ["O", 0.5123, 0.2634, 0.6938], ["Hf", 0.614, 0.426, 0.6298], ["O", 0.4335, 0.1473, 0.3327], ["O", 0.7129, 0.2042, 0.538], ["Hf", 0.2131, 0.8344, 0.5064], ["O", 0.8783, 0.3537, 0.3974], ["O", 0.3026, 0.484, 0.3601], ["Hf", 0.1977, 0.3955, 0.75], ["O", 0.6491, 0.4978, 0.8964], ["Hf", 0.135, 0.8511, 0.7317], ["O", 0.5319, 0.0391, 0.6226], ["O", 0.5768, 0.7827, 0.7088], ["Hf", 0.0404, 0.1913, 0.868], ["O", 0.9649, 0.2958, 0.8985], ["O", 0.9046, 0.4764, 0.9128], ["O", 0.6835, 0.2887, 0.8917], ["O", 0.3549, 0.9944, 0.4345], ["O", 0.0989, 0.7489, 0.2654], ["Si", 0.7265, 0.9127, 0.7011], ["O", 0.4439, 0.2212, 0.831], ["Hf", 0.3775, 0.3956, 0.5404], ["O", 0.2937, 0.6951, 0.6479], ["O", 0.3883, 0.5287, 0.7103], ["Si", 0.7236, 0.4311, 0.3013], ["Si", 0.6257, 0.4393, 0.4132], ["O", 0.6534, 0.0294, 0.472], ["O", 0.0208, 0.246, 0.7901], ["O", 0.8717, 0.5253, 0.2761], ["Hf", 0.9528, 0.4972, 0.7361], ["Hf", 0.3821, 0.1711, 0.406], ["Hf", 0.7284, 0.2334, 0.4539], ["O", 0.0922, 0.932, 0.7938], ["O", 0.21, 0.6925, 0.453], ["O", 0.5089, 0.7795, 0.8181], ["Hf", 0.1431, 0.3747, 0.2971], ["O", 0.5854, 0.4817, 0.5531], ["Hf", 0.855, 0.3861, 0.5739], ["Hf", 0.5518, 0.1297, 0.8385], ["O", 0.9135, 0.7768, 0.7247], ["Si", 0.7661, 0.641, 0.7202], ["O", 0.1926, 0.7137, 0.8833], ["Si", 0.3638, 0.3015, 0.8232], ["O", 0.0453, 0.2581, 0.3636], ["O", 0.8246, 0.2919, 0.7216], ["O", 0.4308, 0.9505, 0.8617], ["O", 0.2943, 0.2731, 0.7617], ["O", 0.025, 0.6359, 0.3634], ["O", 0.1544, 0.2877, 0.5558], ["O", 0.4045, 0.3135, 0.6148], ["O", 0.1766, 0.7848, 0.5826], ["Hf", 0.4986, 0.6296, 0.7792], ["O", 0.0239, 0.0636, 0.4917], ["O", 0.4201, 0.8876, 0.5143], ["Hf", 0.3131, 0.2101, 0.6848], ["O", 0.6929, 0.5666, 0.4522], ["Hf", 0.6193, 0.1638, 0.6848], ["O", 0.7925, 0.775, 0.5526], ["O", 0.8503, 0.4353, 0.4932], ["O", 0.0053, 0.2354, 0.2516], ["Hf", 0.8129, 0.1457, 0.768], ["O", 0.5258, 0.002, 0.2863], ["O", 0.6104, 0.108, 0.3834], ["Hf", 0.7966, 0.6202, 0.5211], ["Hf", 0.9917, 0.6226, 0.8612], ["Hf", 0.96, 0.1625, 0.5324], ["O", 0.0904, 0.4461, 0.7013], ["O", 0.4788, 0.3922, 0.3856], ["O", 0.3861, 0.524, 0.4846], ["O", 0.5856, 0.2943, 0.4445], ["O", 0.6053, 0.4536, 0.2789], ["O", 0.5566, 0.6788, 0.3089], ["O", 0.7628, 0.1739, 0.842], ["Si", 0.8507, 0.3342, 0.8764], ["Hf", 0.0075, 0.5686, 0.436], ["O", 0.7265, 0.0513, 0.6895], ["O", 0.7881, 0.0032, 0.5621], ["Si", 0.9923, 0.3111, 0.4104], ["O", 0.1057, 0.4508, 0.4389], ["O", 0.1884, 0.9869, 0.5144], ["H", 0.5836, 0.0012, 0.2582], ["H", 0.5316, 0.7339, 0.33], ["H", 0.1937, 0.8087, 0.2706], ["H", 0.9454, 0.1403, 0.2541], ["H", 0.6707, 0.3682, 0.8993], ["H", 0.5841, 0.4919, 0.8692], ["H", 0.2296, 0.7437, 0.9194], ["H", 0.7311, 0.583, 0.8889]]}, "definitions": "The barrier for holes is the channel's valence edge less the insulator's, and that for electrons is the insulator's conduction edge less the channel's. By our own rule, the glass's valence edge passes over one filled level for every 20 anions, which in oxides usually puts it 0.2 to 0.7 eV under the highest, and with nitrogen can put it further. Its conduction edge passes over up to as many empty levels that are spread over fewer than ten atoms.", "run_times": ["r²SCAN and HSE06 on the channel in our DFT code, 2 runs (3 to 12 atoms): 10 to 58 s each on 16 vCPUs (AMD EPYC).", "melt, quench and vibrations of the glass with PET-MAD, 6 runs (102 atoms): 1,969 to 2,621 s each on 4 vCPUs (AMD EPYC).", "r²SCAN relaxation of the glass in our DFT code, 6 runs (102 atoms): 174 to 953 s each on 16 vCPUs (AMD EPYC, Intel Xeon).", "levels of the glass in our DFT code, once with HSE06 and twice with dielectric-dependent PBE0, 6 runs (102 atoms): 341 to 704 s each on 16 vCPUs (AMD EPYC, Intel Xeon).", "melt and quench of the film with PET-MAD, 16 runs (132 atoms): 1,466 to 2,608 s each on 4 vCPUs (AMD EPYC).", "relaxation of the sheet on the film with PET-MAD and D3, 16 runs (168 atoms): 446 to 769 s each on 4 vCPUs (AMD EPYC).", "r²SCAN+rVV10 relaxation of the stack in our DFT code, 16 runs (168 atoms): 84 to 420 s each on 16 vCPUs (AMD EPYC, Intel Xeon)."]}